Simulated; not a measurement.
{"formula": "Y3Sc3ReTe2", "space_group": "P-62m", "property": "relaxed structure and formation energy", "method": {"name": "r²SCAN", "program": "our DFT code", "known_error": "On compounds other than oxides and halides in our tests, it missed measured formation enthalpies by 0.06 eV per atom and volumes by 1.6% on average. Its competing phases and elements may have used any of our builds. Put on one zero, their energies agreed within 0.13 meV per atom in nine of ten, but about one magnetic run in fifty ended in another state."}, "notes": ["A learned potential took the relaxation's first steps, and DFT finished it. No distortion of lower symmetry was looked for, except any that an order of spins or orbitals brings, so the crystal may be unstable against one.", "The values with spin–orbit coupling rest on a further run, with no atom moved. All the others leave it out. In our tests on six compounds, our DFT code and VASP differed by 0.01 eV per atom on average in the coupling's effect on the formation energy.", "The hull is built from a list of measured and predicted phases of these elements, in the same method. Most of those were relaxed by a learned potential and then loosely by DFT, which in a few left the potential's cell as it was.", "In our tests the cohesive energies of 22 transition metals missed by 0.4 eV per atom on average, and a compound carries its elements' errors in proportion.", "The states at the Fermi level are averaged over about 0.1 eV.", "Our list of phases has no other structure of this formula, so none was compared."], "structure": {"cell": {"a": 7.926, "c": 4.118}, "sites": [["Y", "3f", 0.3911, 0, 0], ["Sc", "3g", 0.7741, 0, 0.5], ["Re", "1a", 0, 0, 0], ["Te", "2d", "1/3", "2/3", 0.5]], "relaxed_in": "r²SCAN", "before_relaxation": {"source": "a calculated one from the Open Quantum Materials Database", "space_group": "P-62m", "cell": {"a": 7.916, "c": 4.089}, "sites": [["Y", "3f", 0.3921, 0, 0], ["Sc", "3g", 0.7714, 0, 0.5], ["Re", "1a", 0, 0, 0], ["Te", "2d", "1/3", "2/3", 0.5]]}}, "values": {"formation_energy_eV_per_atom": -0.793, "energy_above_hull_meV_per_atom": 0, "cohesive_energy_eV_per_atom": 4.85, "band_gap_eV": 0.0, "states_at_fermi_level_per_eV_per_atom": 0.66, "unenhanced_sommerfeld_coefficient_mJ_per_K2_per_mol_of_atoms": 1.57, "density_g_per_cm3": 6.25, "volume_Å3_per_atom": 24.89, "magnetic_order": "none", "formation_energy_with_spin_orbit_eV_per_atom": -0.782, "band_gap_with_spin_orbit_eV": 0.0, "states_at_fermi_level_with_spin_orbit_per_eV_per_atom": 0.68, "dimensions_of_bonding": 3, "is_polar": false, "nearest_neighbours_Å": {"Sc–Re": 2.73, "Y–Re": 3.1, "Sc–Te": 3.16}, "neighbours": {"Y": "1 Re at 3.10 Å, 4 Te at 3.20 Å and 6 Sc (4 at 3.39 and 2 at 3.67 Å)", "Sc": "2 Re at 2.73 Å (98° apart), 2 Sc at 3.10 Å, 2 Te at 3.16 Å and 6 Y (4 at 3.39 and 2 at 3.67 Å)", "Re": "6 Sc at 2.73 Å and 3 Y at 3.10 Å", "Te": "3 Sc at 3.16 Å and 6 Y at 3.20 Å"}, "lowest_mixture_of_other_formulas": [{"formula": "Y3Te2", "space_group": "Pnma", "share_of_atoms": 0.556, "formation_energy_eV_per_atom": -1.254, "structure_is_from": "Alexandria"}, {"formula": "Sc", "share_of_atoms": 0.278}, {"formula": "ScRe2", "space_group": "P6_3/mmc", "share_of_atoms": 0.167, "formation_energy_eV_per_atom": -0.381, "structure_is_from": "the Materials Project"}], "energy_above_that_mixture_meV_per_atom": -33}, "notes_on_the_results": {"notes": ["Through its 4 Te, Y shares edges with 6 Y, and corners with 8 Y (Y–Te–Y 135°). That count leaves out Sc and Re.", "The formation energy is relative to hcp Y (ferromagnetic in r²SCAN, unlike the real metal; the moments lower that metal by about 40 meV per Y atom), hcp Sc (ferromagnetic in r²SCAN, unlike the real metal; the moments lower that metal by about 40 meV per Sc atom), hcp Re and trigonal Te.", "The relaxed crystal is itself among the listed phases, one from OQMD.", "No lower state came from starting with parallel or opposed spins."]}, "run_times": {"relaxation_and_ground_state": ["The learned potential PET-MAD, first guess at the structure, which DFT may not use (9 atoms): 12 s on 4 vCPUs (Intel Xeon).", "Our DFT code, r²SCAN single point, 10 runs (9 atoms): from 12 s (225 k-points, light settings) to 50 s (225 k-points, spin-polarised, light settings) on 4 vCPUs (Intel Xeon), summing to 4.5 min.", "Our DFT code, r²SCAN single point, 4 runs (18 atoms, spin-polarised, light settings): from 26 s (180 k-points) to 51 s (162 k-points) on 16 vCPUs, summing to 2.5 min.", "Our DFT code, r²SCAN relaxation (9 atoms, 225 k-points, 5 steps): 29 s on 4 vCPUs (Intel Xeon).", "Our DFT code, r²SCAN single point with band energies (9 atoms, 250 k-points, bands at 120 k-points): 16 s on 16 vCPUs (Intel Xeon).", "Our DFT code, r²SCAN single point with density of states (9 atoms, 112 k-points, 896-point k-mesh for the density of states): 20 s on 4 vCPUs (Intel Xeon).", "Our DFT code, r²SCAN+SOC single point with density of states (9 atoms, 112 k-points, 896-point k-mesh for the density of states): 55 s on 16 vCPUs (Intel Xeon).", "Together these used 80 vCPU-minutes."]}}